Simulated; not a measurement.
{"formula": "Ba2HfTiO6", "space_group": "P4mm", "property": "point defect", "of": {"defect": "interstitial H"}, "method": {"name": "HSE06 supercell at one k-point, with the atoms held where r²SCAN left them after a search in PBEsol, and corrected for its size", "program": "VASP 6.6.1, with our DFT code for the band gap and the permittivities, and pydefect 0.10.1 for the correction"}, "notes": ["Charges from +1 to −1 were calculated, in a supercell of 80 atoms whose images lie 11.5 Å apart. There, at one mean-value k-point, away from Γ, VASP relaxed eleven defect structures with PBEsol, and then, with r²SCAN, the best at each charge that the defect held. A relaxation stops, often at its first step in the second functional, once it is predicted to gain under 4 meV more in the first or 8 meV in the second, and that gain is counted. One that runs out of steps may have up to 50 meV left. The size correction (after Kumagai and Oba) uses a static permittivity of 24 to 56 by axis.", "Only its likeliest places were calculated, so a lower one may have been missed. Only the nearest neighbours are listed, so longer bonds may be left out.", "In such a compound of Ti, HSE06's gap may be too wide as well as too narrow, and the levels' depths err with it.", "The remaining notes are on the crystal's structure and ground state.", "The gap in r²SCAN is typically 20 to 30% too narrow, by our tests."], "structure": {"cell": {"a": 5.75, "c": 4.173}, "sites": [["Ba", "2c", 0.5, 0, 0], ["Hf", "1a", 0, 0, 0.4912], ["Ti", "1b", 0.5, 0.5, 0.529], ["O", "1a", 0, 0, 0.9874], ["O", "1b", 0.5, 0.5, 0.9613], ["O", "4d", 0.257, 0.257, 0.4826]], "relaxed_in": "r²SCAN", "starting_structure": "a calculated one, made by putting other elements into a structure from the Materials Project or the Crystallography Open Database and relaxing it with the learned potential PET-OMat"}, "values": {"host_band_gap_eV": 4.05, "stable_charges": [1, 0], "further_charges_may_be_stable": true, "transition_levels": [{"charges": "+1/0", "above_valence_band_eV": 3.37, "below_conduction_band_eV": 0.68}]}, "ground_state": {"method": "r²SCAN", "program": "our DFT code", "energy_above_hull_meV_per_atom": 2, "magnetic_order": "none"}, "notes_on_the_results": {"notes": ["VASP then ran HSE06 on two of the defect's structures and on the perfect cell, with the atoms held. Those are the states that were stable in r²SCAN or might become so, and the hybrid hasn't tested any other charge. The valence-band top is the perfect cell's highest level, moved by r²SCAN's step from its k-point to the true top, and the gap of 4.1 eV is HSE06's by our DFT code. These values leave out spin–orbit coupling, which hardly changes the ground state's gap.", "As the Fermi level rises through the gap, the defect's charge goes from +1 to 0. (+1/0) lies 3.37 eV above the valence-band top and 0.68 eV below the conduction-band bottom. No negative state was found to be stable in the gap (but no starting structure put a second electron into the first one's distortion).", "Counting from the valence-band top, the study from r²SCAN's energies, in the same gap, has (+1/0) at 3.46 eV. That study's energy at a charge of 0 isn't plain r²SCAN's, whose self-interaction tends to spread a carrier. The trapped electron's energy is taken from its orbital, as calculated in the same structure without that carrier.", "At a charge of +1, it has 1 O at 0.97 Å. At a charge of 0, with one unpaired electron and 85% of the atoms' spin on one Ti, it has 1 O at 0.97 Å.", "With self-interaction taken out, the study in r²SCAN traps an electron 0.59 eV from the conduction-band bottom, at a charge of 0. Methods can differ by half an eV or more on such a carrier, even on one structure."], "on_the_method": {"known_error": "This sort of defect wasn't checked systematically, but donors' levels deeper than 0.1 eV were 0.3 eV from measured ones on average, and anion vacancies' 0.5 eV."}}, "run_times": {"this_property": ["Our DFT code, r²SCAN single point (10 atoms, 72 k-points): 6 s on 4 vCPUs (AMD EPYC 9R45).", "Our DFT code, HSE06 single point with band energies (10 atoms, 64 k-points, bands at 1 k-point): 40 s on 16 vCPUs (AMD EPYC).", "Our DFT code, r²SCAN single point with band energies (10 atoms, 175 k-points, bands at 4 k-points): 6 s on 4 vCPUs (AMD EPYC 9R45).", "Our DFT code, r²SCAN DFPT Γ-point phonons, permittivity and Born charges with their ground state (10 atoms, 175 k-points, further k-points of its own for the field's response): 68 s on 4 vCPUs (AMD EPYC 9R45).", "pydefect, finite-size charge corrections, 17 runs: 1 to 3 s each on 4 vCPUs (AMD EPYC), summing to 40 s.", "Its runs, timed or not, include those on the perfect crystal, and the semilocal search for the defect's structures."]}}